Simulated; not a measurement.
{"formula": "ScP2S6", "space_group": "R3", "property": "orbital make-up of the electronic states", "method": {"name": "r²SCAN+rVV10, with Löwdin's projections of the states", "program": "our DFT code", "known_error": "In our tests on 61 crystals, our DFT code and VASP agreed within 0.05 eV on a centre and 1 point on a share nine times in ten, but another choice of orbitals often changes a share by 10 to 60% of itself, and typically moves a centre by 0.1 eV, or by 0.3 for an early metal's d and 0.7 for a metal's p."}, "notes": ["Our DFT code projects the states on free atoms' orbitals, made orthogonal by Löwdin's method, and our own script averages over energy, so counts and shares are approximate.", "A shell's centre is the mean energy of the middle 80% of its filled states, over all its element's atoms, and its marks are the means around their 10% and 90% points. Its count includes its share of the bonds, so a formally empty shell has one too.", "Energies are from the Fermi level, and states are counted down to −17 eV. A shell may have gaps between its marks, so its centre is a mean and needn't be a level. Weight in a distant band can pull a mark far out, and the centre too.", "Densities of states are of both spins, and are converged to about 5%, except beside narrow peaks and in dips. Those at the Fermi level are averaged over about 0.1 eV, so beside a steep edge they take in its tail.", "The rest of the states lies in shells that aren't named, such as most elements' outer s, or in no orbital, as between the atoms. Most metals' empty p shells aren't projected on, so their neighbours' counts and shares take in part of that weight.", "The d shell of Sc is wide enough to take in part of the neighbours' states, so its weight in the filled states and at the Fermi level can be too high."], "values": {"filled_shells": {"Sc 3d": {"electrons_per_atom": 1.6, "centre_eV": null, "lower_mark_eV": null, "upper_mark_eV": -0.4}, "P 3p": {"electrons_per_atom": 2.9, "centre_eV": null, "lower_mark_eV": null, "upper_mark_eV": -2.5}, "S 3p": {"electrons_per_atom": 4.5, "centre_eV": -2.11, "lower_mark_eV": -5.5, "upper_mark_eV": -0.4}}, "states_at_the_fermi_level_per_eV_per_atom": 0.53, "mean_states_per_eV_per_atom_in_ranges_from_the_fermi_level": {"−1.5 to 0 eV": 0.98, "−0.3 to 0 eV": 0.73, "0 to 0.3 eV": 0.36, "0 to 1.5 eV": 0.073}, "shares_at_the_fermi_level_percent": {"S 3p": 89, "P 3p": 4, "Sc 3d": 2, "the rest": 5}, "states_at_the_fermi_level_per_eV_per_atom_of_its_element": {"Sc 3d": 0.096, "P 3p": 0.099, "S 3p": 0.7}}, "structure": {"cell": {"a": 6.071, "c": 19.154}, "sites": [["Sc", "3a", 0, 0, 0], ["P", "3a", 0, 0, 0.2731], ["P", "3a", 0, 0, 0.393], ["S", "9b", 0.0184, 0.3389, 0.0857], ["S", "9b", 0.0214, 0.6844, 0.9134]], "relaxed_in": "r²SCAN+rVV10", "starting_structure": "a calculated one from the Alexandria database"}, "ground_state": {"method": "r²SCAN+rVV10", "program": "our DFT code", "energy_above_hull_meV_per_atom": 96, "magnetic_order": "none"}, "notes_on_the_results": {"notes": ["Part of Sc 3d lies far down, among the s bands, which pull its lower mark down to −8.8 eV, and can pull its centre too, which comes out at −2.31 eV, so neither is given as a value.", "Part of P 3p lies far down, among the s bands, which pull its lower mark down to −12.8 eV, and can pull its centre too, which comes out at −6.93 eV, so neither is given as a value.", "Within 1.5 eV of the Fermi level the density of states, per eV and atom and averaged over about 0.1 eV, is highest (1.24) at −1.25 eV. It stays above half of that from −2.43 to −0.12 eV, which reaches beyond those 1.5 eV. Within 1.5 eV of the Fermi level it is lowest (0.000) at +1.35 eV."]}, "run_times": {"this_property": ["Our DFT code, r²SCAN+rVV10 single point with density of states (9 atoms, 7×7×7 k-mesh, 13×13×13 k-mesh for the density of states): 37 s on 16 vCPUs (AMD EPYC)."]}}